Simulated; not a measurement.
{"formula": "La2ScSnO", "space_group": "P4/mmm", "property": "optical response and colour of a metal", "method": {"name": "r²SCAN", "program": "dft", "known_error": "In our tests on 21 metals, its reflectance near 633 nm missed the measured one by 4 percentage points in the median, but by 19 to 28 in copper, TiN and AuAl₂, and in an earlier test by 38 in VN."}, "notes": ["The spectrum is that of independent particles, without local fields or spin–orbit coupling. The free electrons' damping isn't calculated, but taken as 0.1 eV. The transitions between bands are smeared by 0.1 eV, and their lifetimes, which would smooth peaks and dips, are left out.", "A reflectance is a flat surface's at normal incidence, and the colour is that of its mirror reflection in daylight. They and ε are means over polarisations. The film is free-standing and has that mean ε, and the sunlight is AM1.5G. The sphere is far smaller than the wavelength, and a value for a range is a mean over photon energy. The dip is the lowest clear local minimum from 390 to 750 nm, and its place is only rough.", "These are the figures of the magnetic order that is given, and can change much with that order. The plasma energy and colour can be far off if the moments are false. r²SCAN misplaces the f levels of La, so the transitions from or to them are unreliable.", "The lowest plasmon is taken as the first energy at which ε₁ rises through zero with an ε₂ under 2, or under 5 if that zero is sharp. The strongest peak of energy loss can lie far higher. Over 8 eV ε₁ often grazes zero, so the plasmon can be many eV wide, and another zero could have counted. Its energy hasn't been tested against measurement."], "caution": "The crystal's structure or ground state is in some doubt; see the notes after the results.", "values": {"unscreened_plasma_energy_of_free_electrons_eV": 2.38, "least_unscreened_plasma_energy_over_polarisations_eV": 2.07, "polarisation_of_plasmon_and_onset": "along c", "lowest_plasmon_eV": 8.66, "interband_onset_eV": null, "reflectance_percent": {"450 nm": 44, "550 nm": 48, "633 nm": 45, "650 nm": 45}, "permittivity_at_633_nm": {"ε1": 2.5, "ε2": 14}, "dip_in_reflectance": {"wavelength_nm": 450, "reflectance_percent": 44}, "interband_ε2": {"0.5 eV": 60, "0.75 eV": 47, "1 eV": 39, "1.25 eV": 21, "1.5 eV": 13, "2 eV": 14, "3 eV": 12, "5 eV": 5.6}, "colour_CIELAB": {"L*": 74, "a*": -2, "b*": 3, "C*": 3}, "sunlight_absorbed_by_an_opaque_piece_percent": 46, "daylight_through_a_10_nm_film_percent": 31, "width_of_hyperbolic_range_eV": 0.0, "absorption_of_a_small_sphere_in_water_um2_per_um3": {"400 to 700 nm": 18, "700 to 1350 nm": 7.8}, "mean_interband_ε2_from_800_to_2500_nm": 35}, "structure": {"cell": {"a": 5.216, "c": 4.341}, "sites": [["La", "2e", 0, 0.5, 0.5], ["Sc", "1a", 0, 0, 0], ["Sn", "1c", 0.5, 0.5, 0], ["O", "1b", 0, 0, 0.5]], "relaxed_in": "r²SCAN", "starting_structure": "a calculated one from the Alexandria database"}, "ground_state": {"method": "r²SCAN", "program": "dft", "energy_above_hull_meV_per_atom": 107, "magnetic_order": "antiferromagnetic"}, "notes_on_the_results": {"notes": ["The free electrons' plasma energy is 2.38 eV (2.1 across c and 2.9 along c). The plasmon is given for light polarised along c, where the crystal conducts best. That polarisation's ε₁ first rises through zero at 1.82 eV, but with an ε₂ of 13 that is too damped to count as a plasmon. The lowest zero that is sharp, or has little loss, is the plasmon at 8.66 eV.", "For light polarised along c, the ε₂ of the transitions between bands is already over 1 at 0.3 eV, the lowest energy that is looked at, so no onset is given. A clear window, in which it stays under 1 just above the plasmon, is looked for only where the plasmon lies under 5 eV.", "At 633 nm, depending on the polarisation, it reflects 44% across c and 47% along c, a contrast of 2 points by the unrounded values.", "Between 0.5 and 5 eV, a small sphere of it in water absorbs with its most prominent peak at 1.56 eV, where its cross-section for each volume is 14 μm² per μm³ and ε is −1.1 + 11i for the polarisation that absorbs most. By 5 eV that cross-section has risen further, to 80. The sphere's plasmon needs ε₁ near −3.5 and a small ε₂.", "From 4.22 eV to 5.34 eV, ε₁ is negative for one polarisation and positive for another, and that is the widest of several such stretches. But to count as hyperbolic it has to be larger in size than ε₂ in both, and no such range is 0.05 eV wide. Within that stretch it comes nearest at 4.92 eV, where ε is −1.9 + 5.6i across c and 1.3 + 5.7i along c.", "The remaining notes are on the crystal's structure and ground state.", "Only some starts reach its moments, and DFT often gives such a metal moments that the real one lacks, so this one's may not be real."]}, "run_times": {"this_property": ["r²SCAN single point with independent-particle optics (10 atoms, 384 k-points, 192-point k-mesh for the optics, 180 bands, k·p interpolation between the k-points, spin-polarised): 3.6 min on 16 vCPUs (Intel Xeon)."]}}